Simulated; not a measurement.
{"formula": "Fe2Pt", "space_group": "Immm", "property": "orbital make-up of the electronic states", "method": {"name": "r²SCAN, with Löwdin's projections of the states", "program": "our DFT code", "known_error": "In our tests on 61 crystals, our DFT code and VASP agreed within 0.05 eV on a centre and 1 point on a share nine times in ten, but another choice of orbitals often changes a share by 10 to 60% of itself, and typically moves a centre by 0.1 eV, or by 0.3 for an early metal's d and 0.7 for a metal's p."}, "notes": ["Our DFT code projects the states on free atoms' orbitals, made orthogonal by Löwdin's method, and our own script averages over energy, so counts and shares are approximate.", "A shell's centre is the mean energy of the middle 80% of its filled states, over all its element's atoms, and its marks are the means around their 10% and 90% points. Its count includes its share of the bonds, so a formally empty shell has one too.", "Energies are from the Fermi level, and states are counted down to −12 eV. A shell may have gaps between its marks, so its centre is a mean and needn't be a level. Weight in a distant band can pull a mark far out, and the centre too.", "Densities of states are of both spins, and are converged to about 5%, except beside narrow peaks and in dips. Those at the Fermi level are averaged over about 0.1 eV, so beside a steep edge they take in its tail.", "The rest of the states lies in shells that aren't named, such as most elements' outer s, or in no orbital, as between the atoms. Most metals' empty p shells aren't projected on, so their neighbours' counts and shares take in part of that weight.", "These states are calculated without spin–orbit coupling, which would split Pt 5d.", "The remaining notes are on the crystal's structure and ground state.", "r²SCAN puts the magnetic metals Cr, Fe and Co too low in energy beside many of their compounds, so one that has been made can seem unstable, most of all where that element is among its competing phases.", "r²SCAN can give a metal moments that are too large, or that the real one lacks, and can choose the wrong order."], "values": {"filled_shells": {"Fe 3d": {"electrons_per_atom": 6.6, "centre_eV": -3.14, "lower_mark_eV": -5.4, "upper_mark_eV": -1.0}, "Pt 5d": {"electrons_per_atom": 9.0, "centre_eV": -3.98, "lower_mark_eV": -6.0, "upper_mark_eV": -1.6}}, "states_at_the_fermi_level_per_eV_per_atom": 0.55, "mean_states_per_eV_per_atom_in_ranges_from_the_fermi_level": {"−1.5 to 0 eV": 0.85, "−0.3 to 0 eV": 0.6, "0 to 0.3 eV": 0.58, "0 to 1.5 eV": 0.83}, "shares_at_the_fermi_level_percent": {"Fe 3d": 66, "Pt 5d": 14, "the rest": 20}, "states_at_the_fermi_level_per_eV_per_atom_of_its_element": {"Fe 3d": 0.55, "Pt 5d": 0.24}}, "structure": {"cell": {"a": 2.753, "b": 3.356, "c": 8.675}, "sites": [["Fe", "4i", 0, 0, 0.3275], ["Pt", "2a", 0, 0, 0]], "relaxed_in": "r²SCAN", "starting_structure": "a calculated one from the Alexandria database"}, "ground_state": {"method": "r²SCAN", "program": "our DFT code", "energy_above_hull_meV_per_atom": 32, "magnetic_order": "ferromagnetic"}, "notes_on_the_results": {"notes": ["Within 1.5 eV of the Fermi level the density of states, per eV and atom and averaged over about 0.1 eV, is highest (1.81) at −1.45 eV. Within 1.5 eV of the Fermi level it is lowest (0.54) at −0.75 eV."]}, "run_times": {"this_property": ["Our DFT code, r²SCAN single point with density of states (3 atoms, 13×13×13 k-mesh, 25×25×25 k-mesh for the density of states, spin-polarised): 33 s on 16 vCPUs (AMD EPYC)."]}}